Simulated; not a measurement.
{"material": "amorphous Si₀.₈In₀.₂O₁.₉ on GaN", "family": "amorphous insulators on GaN and silicon carbide", "design": {"channel": "GaN", "host": "Si", "guest": "In", "share": 0.2, "nitrogen": 0}, "what": "one cell of amorphous Si₀.₈In₀.₂O₁.₉", "formula": "In8O76Si32", "method": "Quenched from the melt with the learned potential PET-MAD, which also gave the vibrations, and relaxed with its cell in r²SCAN (our DFT code). The gap with vibrations is from one snapshot, so its difference from the gap at rest is noisy. A gap is at Γ. It passes over one filled level for every 20 anions, and up to as many empty ones that are spread over fewer than ten atoms. The optical permittivity is from r²SCAN in VASP.", "check_against_measurements": {"summary": "Barriers for holes were compared with 18 photoemission values from three groups, mostly of simple oxides on GaN. A change of insulator within one group's values was 0.63 eV off, against 1.03 eV for predicting no change, but among the metal oxides alone it was hardly better than predicting no change. Barriers for electrons failed the same check (1.6 eV off, no better than no change), and oxynitrides, the interface's own dipole and the other properties are unchecked.", "properties": {"barrier for holes": {"bar": "missed, with an error in a change of 0.63 eV, where 0.5 was allowed and predicting no change gives 1.03", "least_change_taken_as_resolved": "0.65 eV"}}, "failed": {"barrier for electrons": "an error in a change of 1.63 eV, against a bar of 0.50 and 1.60 for predicting no change"}}, "known_limit": "Against 12 measured cases on GaN and SiC, ten of this method's conduction edges were within about 0.8 eV, as often high as low. MgO's was about 3 eV too low, and that of an oxide of Al and Ti 1.5 eV too high. So a change in the barrier for electrons between insulators was no better than predicting none.", "caveats": ["By our own rule, a cell is partly crystallised if its cations' strongest Bragg peak is over half a perfect crystal's. Glassy ones have 0.15 to 0.4 of it, and some lie between.", "The hybrid's gaps of these glasses can miss those of real films by about 2 eV either way. Silica's is 9.9 eV against a measured 8.9 (Afanas'ev and Stesmans, 2000), and MgO's barriers on GaN are 2.3 eV for holes and 0.1 for electrons, against a measured 1.2 and 2.8 (Supardan and colleagues, 2019)."], "quench_ps": 13.8, "partly_crystallised": false, "density_g_cm3": 2.872, "optical_permittivity_zz": 2.35, "gap_ev": {"r2scan": 3.601, "hse06": 4.717, "dielectric_dependent_pbe0": 7.261, "dielectric_dependent_pbe0_with_vibrations": 7.068}, "cations": {"In": {"anions_around": 4.25, "median_bond_angstrom": 2.053}, "Si": {"anions_around": 4.0, "median_bond_angstrom": 1.619}}, "largest_force_left_ev_angstrom": 0.051, "structure_from_learned_potential": {"lattice_angstrom": [[12.204, 0.0, 0.0], [0.0, 12.204, 0.0], [0.0, 0.0, 12.204]], "sites_fractional": [["In", 0.6444, 0.5944, 0.7565], ["O", 0.5942, 0.2478, 0.6521], ["O", 0.8817, 0.2085, 0.2359], ["O", 0.3352, 0.4335, 0.7225], ["O", 0.2462, 0.41, 0.5222], ["O", 0.0406, 0.1186, 0.7053], ["Si", 0.9101, 0.5124, 0.1482], ["In", 0.7494, 0.0577, 0.4757], ["O", 0.3854, 0.3796, 0.9273], ["Si", 0.4049, 0.8351, 0.2609], ["O", 0.6753, 0.5073, 0.3957], ["O", 0.0284, 0.6448, 0.8125], ["Si", 0.2889, 0.2697, 0.2415], ["Si", 0.5866, 0.9591, 0.9323], ["O", 0.6071, 0.0753, 0.4062], ["O", 0.346, 0.9318, 0.1845], ["O", 0.3463, 0.8006, 0.6361], ["Si", 0.1263, 0.9876, 0.0178], ["O", 0.0399, 0.2799, 0.85], ["O", 0.538, 0.886, 0.6074], ["Si", 0.2755, 0.6271, 0.3382], ["In", 0.1824, 0.0245, 0.6883], ["O", 0.1758, 0.3421, 0.23], ["O", 0.3627, 0.5312, 0.3786], ["In", 0.0086, 0.8069, 0.829], ["Si", 0.9199, 0.8769, 0.0742], ["O", 0.8513, 0.7965, 0.99], ["O", 0.5097, 0.7851, 0.1953], ["O", 0.5214, 0.6952, 0.7176], ["O", 0.3474, 0.312, 0.3522], ["O", 0.8031, 0.3702, 0.5118], ["O", 0.8297, 0.1421, 0.8465], ["O", 0.4147, 0.1369, 0.5679], ["O", 0.1915, 0.5608, 0.2603], ["Si", 0.6117, 0.9564, 0.6963], ["Si", 0.4207, 0.37, 0.8002], ["O", 0.2458, 0.954, 0.9791], ["O", 0.0393, 0.4883, 0.1336], ["O", 0.4625, 0.4072, 0.5137], ["Si", 0.1612, 0.4649, 0.1747], ["Si", 0.3533, 0.409, 0.4426], ["O", 0.6854, 0.6895, 0.0918], ["Si", 0.1007, 0.7267, 0.4848], ["O", 0.7651, 0.3479, 0.7183], ["O", 0.1778, 0.2829, 0.6828], ["O", 0.8096, 0.7456, 0.3666], ["Si", 0.4851, 0.1711, 0.6721], ["In", 0.4683, 0.0151, 0.469], ["O", 0.0346, 0.0544, 0.3949], ["O", 0.9167, 0.8237, 0.1983], ["In", 0.9502, 0.0609, 0.2525], ["Si", 0.6236, 0.8006, 0.1331], ["Si", 0.299, 0.3518, 0.0245], ["Si", 0.2757, 0.7857, 0.748], ["O", 0.8627, 0.5727, 0.4835], ["Si", 0.3422, 0.958, 0.8865], ["O", 0.0155, 0.6851, 0.393], ["O", 0.6468, 0.2545, 0.8722], ["Si", 0.0544, 0.2508, 0.7221], ["Si", 0.8932, 0.6413, 0.3748], ["Si", 0.0785, 0.2263, 0.9639], ["O", 0.3519, 0.8299, 0.8471], ["Si", 0.1148, 0.6165, 0.717], ["O", 0.1361, 0.0122, 0.1489], ["O", 0.7049, 0.865, 0.2154], ["O", 0.6806, 0.5363, 0.6032], ["O", 0.3592, 0.2955, 0.1301], ["O", 0.4587, 0.9928, 0.9368], ["O", 0.0765, 0.679, 0.6056], ["O", 0.5516, 0.4185, 0.7807], ["O", 0.7382, 0.6384, 0.8824], ["O", 0.9948, 0.2576, 0.0595], ["O", 0.6612, 0.0625, 0.962], ["O", 0.2032, 0.2674, 0.9859], ["O", 0.163, 0.8609, 0.7491], ["O", 0.0415, 0.8792, 0.002], ["Si", 0.7821, 0.6758, 0.0002], ["O", 0.4205, 0.2428, 0.7645], ["O", 0.3081, 0.0421, 0.7917], ["Si", 0.2248, 0.4043, 0.653], ["Si", 0.8146, 0.8496, 0.2861], ["O", 0.4314, 0.888, 0.3769], ["O", 0.0903, 0.8585, 0.4902], ["O", 0.8872, 0.5694, 0.2649], ["O", 0.2178, 0.6783, 0.4454], ["O", 0.8711, 0.5914, 0.0491], ["O", 0.2082, 0.9457, 0.3359], ["O", 0.2076, 0.0341, 0.5285], ["O", 0.0824, 0.0921, 0.951], ["O", 0.9643, 0.3156, 0.651], ["O", 0.8347, 0.9645, 0.3519], ["O", 0.2758, 0.1372, 0.2496], ["O", 0.7787, 0.2238, 0.0408], ["O", 0.2359, 0.6603, 0.7564], ["Si", 0.7334, 0.1687, 0.9302], ["Si", 0.474, 0.7636, 0.6153], ["O", 0.5399, 0.0629, 0.7261], ["O", 0.828, 0.1666, 0.5867], ["O", 0.7259, 0.9826, 0.6343], ["O", 0.6056, 0.8677, 0.0229], ["Si", 0.2471, 0.0089, 0.2283], ["O", 0.6269, 0.9022, 0.8162], ["Si", 0.6428, 0.315, 0.7557], ["Si", 0.7566, 0.4945, 0.4981], ["Si", 0.1304, 0.976, 0.4396], ["In", 0.5372, 0.5507, 0.4753], ["O", 0.9191, 0.8958, 0.7329], ["O", 0.2429, 0.4647, 0.0684], ["O", 0.3294, 0.7256, 0.2706], ["O", 0.847, 0.3976, 0.1389], ["In", 0.8727, 0.0491, 0.7194], ["O", 0.9009, 0.004, 0.0971], ["O", 0.1295, 0.4879, 0.6906], ["Si", 0.8382, 0.2979, 0.6154], ["Si", 0.8745, 0.2691, 0.1199], ["O", 0.4875, 0.703, 0.501]]}, "structure_after_r2scan": {"lattice_angstrom": [[12.238, 0.192, 0.099], [0.192, 11.994, -0.244], [0.099, -0.244, 11.956]], "sites_fractional": [["In", 0.6409, 0.5887, 0.7549], ["O", 0.5995, 0.223, 0.6523], ["O", 0.8844, 0.2285, 0.2448], ["O", 0.3376, 0.416, 0.7306], ["O", 0.2566, 0.401, 0.5258], ["O", 0.0406, 0.1105, 0.6911], ["Si", 0.9167, 0.5244, 0.1454], ["In", 0.7103, 0.0755, 0.4747], ["O", 0.3925, 0.3764, 0.9398], ["Si", 0.4012, 0.8268, 0.2645], ["O", 0.6884, 0.5089, 0.3802], ["O", 0.0439, 0.6498, 0.8313], ["Si", 0.2877, 0.2531, 0.2462], ["Si", 0.5837, 0.9723, 0.9416], ["O", 0.5686, 0.0916, 0.4057], ["O", 0.3381, 0.9128, 0.1774], ["O", 0.355, 0.8067, 0.6377], ["Si", 0.1232, 0.9943, 0.0147], ["O", 0.0289, 0.2801, 0.8439], ["O", 0.5742, 0.8315, 0.6229], ["Si", 0.2778, 0.6204, 0.3491], ["In", 0.1904, 0.0202, 0.6767], ["O", 0.1759, 0.3325, 0.2419], ["O", 0.3642, 0.518, 0.3787], ["In", 0.008, 0.813, 0.8221], ["Si", 0.9185, 0.8874, 0.0739], ["O", 0.8514, 0.8058, 0.9862], ["O", 0.5119, 0.7775, 0.2012], ["O", 0.4966, 0.6537, 0.7096], ["O", 0.3579, 0.2957, 0.351], ["O", 0.8139, 0.3734, 0.4995], ["O", 0.8324, 0.1182, 0.8517], ["O", 0.3931, 0.1774, 0.5689], ["O", 0.1842, 0.5566, 0.2794], ["Si", 0.6098, 0.9436, 0.687], ["Si", 0.427, 0.3611, 0.8097], ["O", 0.2465, 0.9641, 0.9809], ["O", 0.0443, 0.4849, 0.1369], ["O", 0.4771, 0.3976, 0.5081], ["Si", 0.1612, 0.4583, 0.1887], ["Si", 0.3641, 0.3972, 0.4449], ["O", 0.6904, 0.6935, 0.0851], ["Si", 0.1043, 0.7345, 0.5014], ["O", 0.7611, 0.3448, 0.709], ["O", 0.1769, 0.2729, 0.6799], ["O", 0.8103, 0.7662, 0.3758], ["Si", 0.479, 0.1648, 0.6658], ["In", 0.4119, 0.0554, 0.4452], ["O", 0.0345, 0.0568, 0.4043], ["O", 0.9128, 0.8357, 0.1994], ["In", 0.9434, 0.0743, 0.2646], ["Si", 0.6208, 0.8033, 0.1331], ["Si", 0.2992, 0.3417, 0.0277], ["Si", 0.2846, 0.7878, 0.7515], ["O", 0.867, 0.5819, 0.4805], ["Si", 0.3441, 0.9686, 0.887], ["O", 0.0165, 0.7069, 0.4068], ["O", 0.6564, 0.2482, 0.8721], ["Si", 0.052, 0.2452, 0.7139], ["Si", 0.8976, 0.661, 0.3798], ["Si", 0.0752, 0.2323, 0.958], ["O", 0.3611, 0.8357, 0.8507], ["Si", 0.1254, 0.6166, 0.728], ["O", 0.1314, 0.0237, 0.1489], ["O", 0.6987, 0.8724, 0.2167], ["O", 0.6838, 0.5385, 0.594], ["O", 0.3487, 0.2637, 0.1254], ["O", 0.4564, 0.0131, 0.9382], ["O", 0.0776, 0.6824, 0.6205], ["O", 0.5535, 0.4095, 0.7817], ["O", 0.746, 0.641, 0.8715], ["O", 0.9977, 0.2669, 0.0626], ["O", 0.6601, 0.0701, 0.9851], ["O", 0.1995, 0.2744, 0.9716], ["O", 0.1698, 0.865, 0.754], ["O", 0.0408, 0.8856, 0.9999], ["Si", 0.7894, 0.681, 0.9923], ["O", 0.4367, 0.2289, 0.7817], ["O", 0.3055, 0.0481, 0.7898], ["Si", 0.2298, 0.3931, 0.6575], ["Si", 0.8079, 0.8647, 0.2884], ["O", 0.416, 0.8986, 0.3781], ["O", 0.1024, 0.8707, 0.5162], ["O", 0.8975, 0.5949, 0.261], ["O", 0.2212, 0.6801, 0.4596], ["O", 0.8833, 0.5992, 0.0407], ["O", 0.1888, 0.923, 0.3234], ["O", 0.2289, 0.0356, 0.5099], ["O", 0.0792, 0.0959, 0.944], ["O", 0.9649, 0.3124, 0.641], ["O", 0.8192, 0.9862, 0.3533], ["O", 0.2784, 0.1183, 0.2697], ["O", 0.7853, 0.2323, 0.0436], ["O", 0.248, 0.6603, 0.7567], ["Si", 0.7394, 0.1639, 0.9377], ["Si", 0.4753, 0.744, 0.6134], ["O", 0.5089, 0.0332, 0.6752], ["O", 0.8252, 0.1659, 0.5718], ["O", 0.7181, 0.9875, 0.6253], ["O", 0.5918, 0.8722, 0.0253], ["Si", 0.2393, 0.994, 0.2249], ["O", 0.6284, 0.926, 0.8185], ["Si", 0.6452, 0.3026, 0.7535], ["Si", 0.7652, 0.4997, 0.487], ["Si", 0.1327, 0.9749, 0.4379], ["In", 0.5451, 0.5412, 0.4627], ["O", 0.9166, 0.8869, 0.7154], ["O", 0.2518, 0.457, 0.0879], ["O", 0.3331, 0.7132, 0.2764], ["O", 0.8464, 0.414, 0.141], ["In", 0.8693, 0.0445, 0.701], ["O", 0.8987, 0.0173, 0.1017], ["O", 0.1367, 0.4849, 0.6974], ["Si", 0.8404, 0.2983, 0.6033], ["Si", 0.8768, 0.282, 0.1247], ["O", 0.4763, 0.6916, 0.4886]]}, "run_times": ["r²SCAN and HSE06 on the channel's crystal in our DFT code (4 atoms): 11 s on 16 vCPUs (Intel Xeon).", "melt, quench and vibrations of the glass with PET-MAD, 6 runs (116 atoms): 4,463 to 4,695 s each on 4 vCPUs (AMD EPYC).", "r²SCAN relaxation of the glass in our DFT code, 6 runs (116 atoms): 132 to 743 s each on 16 vCPUs (AMD EPYC, Intel Xeon).", "levels of the glass in our DFT code, once with HSE06 and twice with dielectric-dependent PBE0, 6 runs (116 atoms): 223 to 407 s each on 16 vCPUs (AMD EPYC).", "melt and quench of the insulator on the channel with PET-MAD, 10 runs (293 atoms): 1,203 to 4,029 s each on 16 vCPUs (AMD EPYC).", "r²SCAN relaxation of the stack in our DFT code, 10 runs (383 atoms): 276 to 1,122 s each on 16 vCPUs (AMD EPYC, Intel Xeon)."]}